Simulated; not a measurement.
{"formula": "CaC2", "space_group": "Immm", "property": "spin–orbit splittings at the band edges", "method": {"name": "r²SCAN with spin–orbit coupling", "program": "dft", "known_error": "In our tests on 11 semiconductors with no atom heavier than tellurium, r²SCAN's split-off energies were typically 5% under the measured ones (in Carrier and Wei, arXiv:cond-mat/0403409), while its gaps are usually too narrow, and its spin splittings have had only one test against measurement (Sakano et al., arXiv:1205.3005)."}, "notes": ["The bands, and so the gap, were made self-consistent with spin–orbit coupling, with no atom moved.", "The crystal has an inversion, which with time reversal keeps every level twofold, so no band's spins are split.", "Coordinates of k are in the reciprocal axes of the conventional cell.", "The remaining notes are on the crystal's structure and ground state.", "The gap in r²SCAN is typically 20 to 30% too narrow, by our tests."], "values": {"r²SCAN_gap_without_the_coupling_eV": 2.75, "r²SCAN_gap_with_the_coupling_eV": 2.75, "valence_top_at": "near k = (0, 0.53, 0)", "conduction_bottom_at": "Γ", "valence_spin_splitting_meV": 0, "valence_spin_splitting_coefficient_α_eV_Å": 0, "conduction_spin_splitting_meV": 0, "conduction_spin_splitting_coefficient_α_eV_Å": 0}, "structure": {"cell": {"a": 3.779, "b": 4.87, "c": 5.33}, "sites": [["Ca", "2a", 0, 0, 0], ["C", "4h", 0, 0.1282, 0.5]], "relaxed_in": "r²SCAN", "starting_structure": "a calculated one from the Materials Project"}, "ground_state": {"method": "r²SCAN", "program": "dft", "energy_above_hull_meV_per_atom": 97, "magnetic_order": "none"}, "notes_on_the_results": {"notes": ["Without the coupling, neither edge is a threefold level that lies clear of the other bands, so no split-off energy is given.", "The remaining notes are on the crystal's structure and ground state.", "Another structure of this formula, one from the Materials Project in space group C2/c, lies 7 meV per atom below the crystal."]}, "run_times": {"this_property": ["r²SCAN+SOC single point with band energies (3 atoms, 192 k-points, with a search for the band edges over many further k-points): 8 s on 4 vCPUs (AMD EPYC)."]}}